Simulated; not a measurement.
{"pair": "Se–Pt", "atomic_numbers": [34, 78], "series": ["Short-range repulsion between Se and another atom", "Short-range repulsion between Pt and another atom"], "about": "The energy of two neutral atoms as they're pushed together, over that of the separate atoms in the same method. It sets how an ion scatters and slows in plasma etching, sputtering and implantation. Each value is that of the lowest electronic state found with the nuclei at rest. A real collision can be too fast to stay in that state, and can eject electrons, and in a solid the neighbours change the last few eV.", "method": "All-electron calculations in PySCF, spin-unrestricted, with scalar relativity (spin-free X2C), Gaussian nuclei, density fitting and no spin–orbit coupling. The basis is Dyall's uncontracted all-electron triple-zeta one, to which we added even-tempered diffuse functions, and d and f functions in its gaps. It has no counterpoise correction. Of the functionals, r²SCAN is the main one, and only ωB97M-V has a term for dispersion.", "search": "At each distance r²SCAN searched the spins and the numbers of filled σ, π, δ and φ orbitals, in the like double-zeta basis, with real orbitals and the symmetry C2v. It moved one electron at a time, tried the neighbouring distances' configurations and orbitals, and tried opposite spins on the two atoms. The other methods ranked up to twelve of its configurations within 2 eV of its lowest, in that basis. Its own lowest few and each of theirs were then run in the triple-zeta basis, where each method gives its lowest. They all start from r²SCAN's orbitals, so they can miss a state that it puts higher or lacks, as where Hartree–Fock would part the two spins further, or slide into another of the same symmetry. No solution's stability was tested, so one may be a saddle point, and too high. For each free atom, up to eight within 2 eV were run in every method. A d-block atom was also run from every high-spin filling of its s and d orbitals, and of their hybrids. Under about 100 eV, Hartree–Fock then made a like search of its own for the pair, and gives the lower of its two results. MP2 and CCSD(T) weren't run on that search's states.", "correlated_methods": "CCSD(T) is unrestricted MP2 in the triple-zeta basis, plus the difference between CCSD(T) and MP2 in the double-zeta one, without its highest empty orbitals. For the pair it's the lowest over the configurations that are lowest in r²SCAN, ωB97M-V or MP2. A run with an amplitude over 0.6 has broken down, and isn't counted, for the pair or for an atom. CCSD(T) also needs the same Hartree–Fock determinant in both bases. So under 100 eV it isn't given where a jump in the difference between their MP2 correlation energies suggests otherwise, as at about 0.2% of points. MP2 and CCSD(T) correlate the outer 16 of the 112 electrons, and are given only at distances where a gap still lies between those and the rest. In MP2 tests of four heavy pairs that freeze shallow shells, that raised the repulsion by up to 4% at 20 to 110 eV, and by up to 16% at a few eV.", "formulas": "ZBL, Kr–C and Molière aren't calculations of this pair. They're the general screened Coulomb formulas that simulators of sputtering and implantation use, with the last two on Firsov's screening length, as in SDTrimSP's manual (Mutzke et al., report IPP 2019-02).", "numerical_checks": "A sample of 89 pairs was searched again, about twice as widely. Atoms with open d shells are the hardest to search, and there is one such atom in 39 of those pairs, and two in 14. Of the sample's 1845 distances, the second search was over 0.05 eV lower at 5 (at worst by 0.08 eV, for Mg–La at 2.2 Å, or 4% of its energy of 2.11 eV), and the first at 4 (at worst by 0.12 eV, for Br–Zr at 2 Å, or 7.1% of its energy of -1.67 eV). At 24 test geometries of 12 pairs, a much finer grid, exact integrals on the same density, and dropping fewer nearly dependent functions each moved r²SCAN's repulsion by at most 0.004 eV, and at most 0.7%.", "lab_check": "This sort of pair hasn't been checked against measurements, which we have only for pairs of noble gases. Pairs of noble gases missed our check against 26 curves of 14 pairs, which were fitted to the scattering of fast beams between 1954 and 1974, and mostly come from one review (Leonas, Sov. Phys. Usp. 15, 266 (1973)). At the middles of those curves, from 0.4 to 78 eV, r²SCAN's closest approach is off by a mean 5.4% (the mark was 5%, the signed mean is +3.7% and the worst 13%), CCSD(T)'s by 5.4% and the ZBL formula's by 9.7%. In its changes between pairs, of a mean 0.61 Å, r²SCAN is off by 21% (the mark was a third), with the right sign in 219 of the 222 over 0.1 Å.", "doubts": ["All the methods lack spin–orbit coupling, which is strong in Pt. In rough tests of six pairs with W, Pt, Pb or Bi (smeared r²SCAN without spin, in the double-zeta basis), it raised the repulsion by 8 to 48% at 2 to 5 eV, and moved it by up to 5% near 35 eV, and by at most 0.6% over 200 eV. So the last few eV are probably too low, and the free atom's spin needn't be the real one's."], "free_atoms_in_r²SCAN": {"Se": {"spin": 2, "highest_filled_level_eV": -5.98}, "Pt": {"spin": 2, "highest_filled_level_eV": -5.54}}, "energies_eV": [{"distance_Å": 0.35, "r²SCAN": 9075.9, "LDA": 9055.2, "PBE0": 9070.4, "ωB97M-V": 9075.1, "Hartree–Fock": 9080.8, "ZBL": 9971.8, "Kr–C": 9001.5, "Molière": 10252.3}, {"distance_Å": 0.4, "r²SCAN": 6233.4, "LDA": 6216.3, "PBE0": 6229.3, "ωB97M-V": 6233.0, "Hartree–Fock": 6239.0, "ZBL": 6865.8, "Kr–C": 6141.5, "Molière": 7316.9}, {"distance_Å": 0.45, "r²SCAN": 4399.4, "LDA": 4385.0, "PBE0": 4396.5, "ωB97M-V": 4399.5, "Hartree–Fock": 4405.7, "ZBL": 4861.2, "Kr–C": 4303.7, "Molière": 5332.4}, {"distance_Å": 0.5, "r²SCAN": 3138.0, "LDA": 3125.8, "PBE0": 3135.9, "ωB97M-V": 3138.4, "Hartree–Fock": 3144.0, "MP2": 3140.6, "CCSD(T)": 3141.3, "ZBL": 3520.6, "Kr–C": 3083.3, "Molière": 3946.3}, {"distance_Å": 0.6, "r²SCAN": 1644.0, "LDA": 1635.8, "PBE0": 1642.9, "ωB97M-V": 1644.4, "Hartree–Fock": 1646.9, "MP2": 1643.6, "CCSD(T)": 1644.4, "ZBL": 1946.2, "Kr–C": 1668.1, "Molière": 2233.3}, {"distance_Å": 0.7, "r²SCAN": 926.7, "LDA": 920.6, "PBE0": 926.2, "ωB97M-V": 927.2, "Hartree–Fock": 929.6, "MP2": 926.7, "CCSD(T)": 927.4, "ZBL": 1134.1, "Kr–C": 951.7, "Molière": 1302.9}, {"distance_Å": 0.8, "r²SCAN": 553.5, "LDA": 548.5, "PBE0": 553.4, "ωB97M-V": 554.0, "Hartree–Fock": 557.0, "MP2": 554.3, "CCSD(T)": 554.9, "ZBL": 687.4, "Kr–C": 564.1, "Molière": 776.6}, {"distance_Å": 0.9, "r²SCAN": 340.7, "LDA": 336.5, "PBE0": 340.8, "ωB97M-V": 341.3, "Hartree–Fock": 344.8, "MP2": 342.0, "CCSD(T)": 342.6, "ZBL": 429.8, "Kr–C": 343.8, "Molière": 470.3}, {"distance_Å": 1.0, "r²SCAN": 211.2, "LDA": 207.8, "PBE0": 211.6, "ωB97M-V": 212.2, "Hartree–Fock": 215.7, "MP2": 212.4, "CCSD(T)": 213.2, "ZBL": 275.9, "Kr–C": 213.8, "Molière": 288.4}, {"distance_Å": 1.1, "r²SCAN": 129.8, "LDA": 126.8, "PBE0": 130.2, "ωB97M-V": 130.8, "Hartree–Fock": 134.3, "MP2": 130.4, "CCSD(T)": 131.4, "ZBL": 181.1, "Kr–C": 135.0, "Molière": 178.7}, {"distance_Å": 1.2, "r²SCAN": 79.15, "LDA": 76.6, "PBE0": 79.57, "ωB97M-V": 80.16, "Hartree–Fock": 83.28, "MP2": 79.45, "CCSD(T)": 80.41, "ZBL": 121.4, "Kr–C": 86.21, "Molière": 111.6}, {"distance_Å": 1.3, "r²SCAN": 47.6, "LDA": 45.4, "PBE0": 48.04, "ωB97M-V": 48.58, "Hartree–Fock": 51.54, "MP2": 47.69, "CCSD(T)": 48.64, "ZBL": 82.88, "Kr–C": 55.57, "Molière": 70.19}, {"distance_Å": 1.4, "r²SCAN": 27.71, "LDA": 25.75, "PBE0": 28.15, "ωB97M-V": 28.65, "Hartree–Fock": 31.53, "MP2": 27.68, "CCSD(T)": 28.6, "ZBL": 57.55, "Kr–C": 36.08, "Molière": 44.41}, {"distance_Å": 1.5, "r²SCAN": 15.05, "LDA": 13.3, "PBE0": 15.5, "ωB97M-V": 15.97, "Hartree–Fock": 18.8, "MP2": 14.97, "CCSD(T)": 15.86, "ZBL": 40.58, "Kr–C": 23.56, "Molière": 28.24}, {"distance_Å": 1.6, "r²SCAN": 7.009, "LDA": 5.417, "PBE0": 7.47, "ωB97M-V": 7.903, "Hartree–Fock": 10.69, "MP2": 6.925, "CCSD(T)": 7.751, "ZBL": 29.01, "Kr–C": 15.47, "Molière": 18.04}, {"distance_Å": 1.8, "r²SCAN": -1.119, "LDA": -2.472, "PBE0": -0.647, "ωB97M-V": -0.257, "Hartree–Fock": 2.43, "MP2": -1.159, "CCSD(T)": -0.473, "ZBL": 15.37, "Kr–C": 6.747, "Molière": 7.447}, {"distance_Å": 2.0, "r²SCAN": -3.837, "LDA": -5.045, "PBE0": -3.365, "ωB97M-V": -3.001, "Hartree–Fock": -0.41, "MP2": -3.798, "CCSD(T)": -3.271, "ZBL": 8.467, "Kr–C": 2.981, "Molière": 3.112}], "closest_approach": {"about": "The turning point of a head-on collision with that energy in the centre-of-mass frame, by interpolating each method's energies.", "values": [{"energy_eV": 1, "distance_Å": {"r²SCAN": 1.723, "LDA": 1.686, "PBE0": 1.738, "ωB97M-V": 1.751, "Hartree–Fock": 1.866, "MP2": 1.721, "CCSD(T)": 1.744, "ZBL": 2.793, "Kr–C": 2.271, "Molière": 2.264}, "formulas'_errors_in_%_of_r²SCAN's_distance": {"ZBL": 62.1, "Kr–C": 31.8, "Molière": 31.3}, "of_the_methods_but_Hartree–Fock": {"spread_in_%_of_r²SCAN's_distance": 3.8, "against_ZBL": "all stop the atoms closer together"}}, {"energy_eV": 3, "distance_Å": {"r²SCAN": 1.674, "LDA": 1.643, "PBE0": 1.684, "ωB97M-V": 1.694, "Hartree–Fock": 1.778, "MP2": 1.672, "CCSD(T)": 1.69, "ZBL": 2.373, "Kr–C": 1.998, "Molière": 2.008}, "formulas'_errors_in_%_of_r²SCAN's_distance": {"ZBL": 41.7, "Kr–C": 19.4, "Molière": 20.0}, "of_the_methods_but_Hartree–Fock": {"spread_in_%_of_r²SCAN's_distance": 3.0, "against_ZBL": "all stop the atoms closer together"}}, {"energy_eV": 10, "distance_Å": {"r²SCAN": 1.557, "LDA": 1.536, "PBE0": 1.563, "ωB97M-V": 1.569, "Hartree–Fock": 1.611, "MP2": 1.556, "CCSD(T)": 1.567, "ZBL": 1.943, "Kr–C": 1.705, "Molière": 1.733}, "formulas'_errors_in_%_of_r²SCAN's_distance": {"ZBL": 24.8, "Kr–C": 9.5, "Molière": 11.3}, "of_the_methods_but_Hartree–Fock": {"spread_in_%_of_r²SCAN's_distance": 2.1, "against_ZBL": "all stop the atoms closer together"}}, {"energy_eV": 30, "distance_Å": {"r²SCAN": 1.386, "LDA": 1.374, "PBE0": 1.389, "ωB97M-V": 1.392, "Hartree–Fock": 1.41, "MP2": 1.386, "CCSD(T)": 1.391, "ZBL": 1.59, "Kr–C": 1.443, "Molière": 1.487}, "formulas'_errors_in_%_of_r²SCAN's_distance": {"ZBL": 14.7, "Kr–C": 4.1, "Molière": 7.3}, "of_the_methods_but_Hartree–Fock": {"spread_in_%_of_r²SCAN's_distance": 1.3, "against_ZBL": "all stop the atoms closer together"}}, {"energy_eV": 100, "distance_Å": {"r²SCAN": 1.153, "LDA": 1.147, "PBE0": 1.154, "ωB97M-V": 1.155, "Hartree–Fock": 1.162, "MP2": 1.154, "CCSD(T)": 1.156, "ZBL": 1.25, "Kr–C": 1.167, "Molière": 1.224}, "formulas'_errors_in_%_of_r²SCAN's_distance": {"ZBL": 8.4, "Kr–C": 1.2, "Molière": 6.1}, "of_the_methods_but_Hartree–Fock": {"spread_in_%_of_r²SCAN's_distance": 0.7, "against_ZBL": "all stop the atoms closer together"}}, {"energy_eV": 300, "distance_Å": {"r²SCAN": 0.927, "LDA": 0.924, "PBE0": 0.927, "ωB97M-V": 0.927, "Hartree–Fock": 0.93, "MP2": 0.927, "CCSD(T)": 0.928, "ZBL": 0.981, "Kr–C": 0.928, "Molière": 0.992}, "formulas'_errors_in_%_of_r²SCAN's_distance": {"ZBL": 5.8, "Kr–C": 0.2, "Molière": 7.0}, "of_the_methods_but_Hartree–Fock": {"spread_in_%_of_r²SCAN's_distance": 0.5, "against_ZBL": "all stop the atoms closer together"}}, {"energy_eV": 1000, "distance_Å": {"r²SCAN": 0.686, "LDA": 0.685, "PBE0": 0.686, "ωB97M-V": 0.686, "Hartree–Fock": 0.687, "MP2": 0.686, "CCSD(T)": 0.686, "ZBL": 0.724, "Kr–C": 0.691, "Molière": 0.751}, "formulas'_errors_in_%_of_r²SCAN's_distance": {"ZBL": 5.6, "Kr–C": 0.7, "Molière": 9.4}, "of_the_methods_but_Hartree–Fock": {"spread_in_%_of_r²SCAN's_distance": 0.2, "against_ZBL": "all stop the atoms closer together"}}, {"energy_eV": 3000, "distance_Å": {"r²SCAN": 0.507, "LDA": 0.506, "PBE0": 0.507, "ωB97M-V": 0.507, "Hartree–Fock": 0.507, "MP2": 0.507, "CCSD(T)": 0.507, "ZBL": 0.526, "Kr–C": 0.504, "Molière": 0.547}, "formulas'_errors_in_%_of_r²SCAN's_distance": {"ZBL": 3.8, "Kr–C": -0.5, "Molière": 8.0}, "of_the_methods_but_Hartree–Fock": {"spread_in_%_of_r²SCAN's_distance": 0.1, "against_ZBL": "all stop the atoms closer together"}}]}, "momentum_transfer_cross_section": {"about": "The classical scattering integral of 1 − cos θ over the impact area, at that energy in the centre-of-mass frame, by our own quadrature. A calculated curve counts only where it's positive, so the pair's attraction is left out. The nuclear stopping is the energy that the moving atom loses to one at rest, integrated over the impact area, and so is that area times half its loss in a head-on collision. It's for the elements' mean masses, and leaves out electronic stopping.", "values": [{"energy_eV": 100, "area_Å²": {"r²SCAN": 4.74, "LDA": 4.69, "PBE0": 4.75, "ωB97M-V": 4.76, "Hartree–Fock": 4.81, "MP2": 4.74, "CCSD(T)": 4.76, "ZBL": 5.66, "Kr–C": 4.86, "Molière": 5.28}, "formulas'_errors_in_%_of_r²SCAN's_area": {"ZBL": 19.4, "Kr–C": 2.5, "Molière": 11.3}, "nuclear_stopping": {"Se on Pt": {"energy_in_the_laboratory_eV": 140, "eV_Å²": {"r²SCAN": 273.0, "ZBL": 326.0}}, "Pt on Se": {"energy_in_the_laboratory_eV": 347, "eV_Å²": {"r²SCAN": 675.0, "ZBL": 806.0}}}}, {"energy_eV": 300, "area_Å²": {"r²SCAN": 3.16, "LDA": 3.14, "PBE0": 3.17, "ωB97M-V": 3.17, "Hartree–Fock": 3.19, "MP2": 3.17, "CCSD(T)": 3.18, "ZBL": 3.55, "Kr–C": 3.16, "Molière": 3.56}, "formulas'_errors_in_%_of_r²SCAN's_area": {"ZBL": 12.2, "Kr–C": -0.1, "Molière": 12.4}, "nuclear_stopping": {"Se on Pt": {"energy_in_the_laboratory_eV": 421, "eV_Å²": {"r²SCAN": 547.0, "ZBL": 614.0}}, "Pt on Se": {"energy_in_the_laboratory_eV": 1041, "eV_Å²": {"r²SCAN": 1350.0, "ZBL": 1520.0}}}}, {"energy_eV": 1000, "area_Å²": {"r²SCAN": 1.8, "LDA": 1.8, "PBE0": 1.8, "ωB97M-V": 1.8, "Hartree–Fock": 1.81, "MP2": 1.81, "CCSD(T)": 1.81, "ZBL": 2.0, "Kr–C": 1.81, "Molière": 2.12}, "formulas'_errors_in_%_of_r²SCAN's_area": {"ZBL": 10.8, "Kr–C": 0.5, "Molière": 17.5}, "nuclear_stopping": {"Se on Pt": {"energy_in_the_laboratory_eV": 1405, "eV_Å²": {"r²SCAN": 1040.0, "ZBL": 1150.0}}, "Pt on Se": {"energy_in_the_laboratory_eV": 3470, "eV_Å²": {"r²SCAN": 2570.0, "ZBL": 2850.0}}}}, {"energy_eV": 3000, "area_Å²": {"r²SCAN": 1.0, "LDA": 0.997, "PBE0": 0.999, "ωB97M-V": 1.0, "Hartree–Fock": 1.0, "MP2": 0.999, "CCSD(T)": 0.999, "ZBL": 1.09, "Kr–C": 1.0, "Molière": 1.19}, "formulas'_errors_in_%_of_r²SCAN's_area": {"ZBL": 9.4, "Kr–C": 0.3, "Molière": 19.0}, "nuclear_stopping": {"Se on Pt": {"energy_in_the_laboratory_eV": 4214, "eV_Å²": {"r²SCAN": 1730.0, "ZBL": 1890.0}}, "Pt on Se": {"energy_in_the_laboratory_eV": 10411, "eV_Å²": {"r²SCAN": 4270.0, "ZBL": 4670.0}}}}]}, "electronic_states": {"about": "In r²SCAN. The screening is the energy as a share of the bare nuclei's repulsion. The spin is the excess of electrons with one spin over those with the other, or 2S. Where S² is well over S(S + 1), the determinant mixes several spin states, and its spin needn't be the true ground state's. Other methods' spins are given where their lowest configuration's differs. A dipole is positive if the second atom's end is. The next configuration's energy is over the lowest's, and is given only where one that was run lies within 1 eV. It has to differ in its numbers of σ, π, δ or φ electrons, or of doubly filled orbitals.", "values": [{"distance_Å": 0.35, "screening": 0.0832, "electrons": "40 σ, 48 π, 20 δ, 4 φ", "spin": 0, "S²": 0.85, "highest_filled_level_eV": -4.07, "dipole_D": -3.04, "next_configuration_eV": 0.05, "starts_tried": 14}, {"distance_Å": 0.4, "screening": 0.0653, "electrons": "40 σ, 48 π, 20 δ, 4 φ", "spin": 0, "S²": 0.0, "highest_filled_level_eV": -4.94, "dipole_D": -2.44, "starts_tried": 12}, {"distance_Å": 0.45, "screening": 0.0518, "electrons": "40 σ, 48 π, 20 δ, 4 φ", "spin": 0, "S²": 0.0, "highest_filled_level_eV": -5.75, "dipole_D": -2.84, "starts_tried": 8}, {"distance_Å": 0.5, "screening": 0.0411, "electrons": "40 σ, 48 π, 20 δ, 4 φ", "spin": 0, "S²": 0.0, "highest_filled_level_eV": -5.62, "dipole_D": -3.84, "starts_tried": 6}, {"distance_Å": 0.6, "screening": 0.0258, "electrons": "40 σ, 48 π, 20 δ, 4 φ", "spin": 0, "S²": 0.0, "highest_filled_level_eV": -5.56, "dipole_D": -2.73, "starts_tried": 5}, {"distance_Å": 0.7, "screening": 0.017, "electrons": "40 σ, 48 π, 20 δ, 4 φ", "spin": 0, "S²": 0.0, "highest_filled_level_eV": -5.73, "dipole_D": -2.23, "starts_tried": 5}, {"distance_Å": 0.8, "screening": 0.0116, "electrons": "40 σ, 48 π, 20 δ, 4 φ", "spin": 0, "S²": 0.0, "highest_filled_level_eV": -5.97, "dipole_D": -1.5, "starts_tried": 6}, {"distance_Å": 0.9, "screening": 0.00803, "electrons": "40 σ, 48 π, 20 δ, 4 φ", "spin": 0, "S²": 0.0, "highest_filled_level_eV": -5.9, "dipole_D": -0.37, "starts_tried": 9}, {"distance_Å": 1.0, "screening": 0.00553, "electrons": "41 σ, 47 π, 20 δ, 4 φ", "spin": 2, "S²": 2.01, "highest_filled_level_eV": -5.07, "dipole_D": -1.15, "next_configuration_eV": 0.64, "starts_tried": 12}, {"distance_Å": 1.1, "screening": 0.00374, "electrons": "42 σ, 46 π, 20 δ, 4 φ", "spin": 2, "S²": 2.01, "highest_filled_level_eV": -5.58, "dipole_D": -1.17, "next_configuration_eV": 0.95, "starts_tried": 11}, {"distance_Å": 1.2, "screening": 0.00249, "electrons": "42 σ, 46 π, 20 δ, 4 φ", "spin": 2, "S²": 2.01, "highest_filled_level_eV": -5.45, "dipole_D": -0.48, "next_configuration_eV": 0.95, "starts_tried": 21}, {"distance_Å": 1.3, "screening": 0.00162, "electrons": "42 σ, 46 π, 20 δ, 4 φ", "spin": 2, "S²": 2.01, "highest_filled_level_eV": -5.32, "dipole_D": 0.02, "next_configuration_eV": 0.95, "starts_tried": 26}, {"distance_Å": 1.4, "screening": 0.00102, "electrons": "42 σ, 46 π, 20 δ, 4 φ", "spin": 2, "S²": 2.02, "highest_filled_level_eV": -5.29, "dipole_D": 0.35, "next_configuration_eV": 0.95, "starts_tried": 26}, {"distance_Å": 1.5, "screening": 0.000591, "electrons": "42 σ, 46 π, 20 δ, 4 φ", "spin": 2, "S²": 2.02, "highest_filled_level_eV": -5.32, "dipole_D": 0.54, "next_configuration_eV": 0.97, "starts_tried": 34}, {"distance_Å": 1.6, "screening": 0.000294, "electrons": "42 σ, 46 π, 20 δ, 4 φ", "spin": 2, "S²": 2.02, "highest_filled_level_eV": -5.42, "dipole_D": 0.66, "next_configuration_eV": 0.99, "starts_tried": 34}, {"distance_Å": 1.8, "screening": -5.27e-05, "electrons": "42 σ, 46 π, 20 δ, 4 φ", "spin": 2, "S²": 2.02, "highest_filled_level_eV": -5.7, "dipole_D": 0.79, "starts_tried": 34}, {"distance_Å": 2.0, "screening": -0.000201, "electrons": "42 σ, 46 π, 20 δ, 4 φ", "spin": 2, "S²": 2.02, "highest_filled_level_eV": -6.0, "dipole_D": 0.9, "starts_tried": 37}]}, "convergence_with_the_basis": [{"distance_Å": 0.5, "r²SCAN_eV": {"double_zeta": 3164.9, "triple_zeta": 3138.0, "quadruple_zeta": 3133.7}, "triple_over_quadruple_in_%": 0.1}, {"distance_Å": 0.9, "r²SCAN_eV": {"double_zeta": 343.9, "triple_zeta": 340.7, "quadruple_zeta": 338.8}, "triple_over_quadruple_in_%": 0.6}, {"distance_Å": 1.4, "r²SCAN_eV": {"double_zeta": 28.14, "triple_zeta": 27.71, "quadruple_zeta": 27.55}, "triple_over_quadruple_in_%": 0.6}, {"distance_Å": 1.6, "r²SCAN_eV": {"double_zeta": 7.172, "triple_zeta": 7.009, "quadruple_zeta": 6.944}, "triple_over_quadruple_in_%": 0.9}], "against_VASP": {"about": "How close VASP's PAW files can come. These are other runs than those above: r²SCAN without spin and with Fermi smearing of 0.3 eV, for the pair and its atoms, so that both codes treat spin and occupations alike. The values are free energies. VASP had its PBE-made files, a cubic box of 11 Å and the stated cutoff. Its error is against PySCF with all electrons, and includes those of its frozen cores, its overlapping spheres, its cutoff and its box, and that of PySCF's basis. The box's reached 3.5% in tests with Cs, at 3 eV. VASP's error is given as a percentage only where the all-electron repulsion is over 3 eV. A null is a run that didn't converge or finish, as VASP's may not where its spheres overlap far.", "values": [{"distance_Å": 1.1, "all_electrons_eV": 129.8, "VASP_eV": {"Se and Pt at 400 eV": 85.42, "Se and Pt_pv at 400 eV": 102.6, "Se_sv_GW and Pt_sv_GW at 900 eV": 146.5}, "error_in_%": {"Se and Pt at 400 eV": -34.2, "Se and Pt_pv at 400 eV": -20.9, "Se_sv_GW and Pt_sv_GW at 900 eV": 12.9}}, {"distance_Å": 1.2, "all_electrons_eV": 79.17, "VASP_eV": {"Se and Pt at 400 eV": 59.1, "Se and Pt_pv at 400 eV": 67.88, "Se_sv_GW and Pt_sv_GW at 900 eV": 85.5}, "error_in_%": {"Se and Pt at 400 eV": -25.3, "Se and Pt_pv at 400 eV": -14.3, "Se_sv_GW and Pt_sv_GW at 900 eV": 8.0}}, {"distance_Å": 1.3, "all_electrons_eV": 47.63, "VASP_eV": {"Se and Pt at 400 eV": 39.48, "Se and Pt_pv at 400 eV": 43.42, "Se_sv_GW and Pt_sv_GW at 900 eV": 50.01}, "error_in_%": {"Se and Pt at 400 eV": -17.1, "Se and Pt_pv at 400 eV": -8.8, "Se_sv_GW and Pt_sv_GW at 900 eV": 5.0}}, {"distance_Å": 1.4, "all_electrons_eV": 27.74, "VASP_eV": {"Se and Pt at 400 eV": 24.8, "Se and Pt_pv at 400 eV": 26.37, "Se_sv_GW and Pt_sv_GW at 900 eV": 28.66}, "error_in_%": {"Se and Pt at 400 eV": -10.6, "Se and Pt_pv at 400 eV": -4.9, "Se_sv_GW and Pt_sv_GW at 900 eV": 3.3}}, {"distance_Å": 1.5, "all_electrons_eV": 15.09, "VASP_eV": {"Se and Pt at 400 eV": 14.13, "Se and Pt_pv at 400 eV": 14.71, "Se_sv_GW and Pt_sv_GW at 900 eV": 15.44}, "error_in_%": {"Se and Pt at 400 eV": -6.3, "Se and Pt_pv at 400 eV": -2.5, "Se_sv_GW and Pt_sv_GW at 900 eV": 2.4}}, {"distance_Å": 1.6, "all_electrons_eV": 7.05, "VASP_eV": {"Se and Pt at 400 eV": 6.755, "Se and Pt_pv at 400 eV": 6.97, "Se_sv_GW and Pt_sv_GW at 900 eV": 7.178}, "error_in_%": {"Se and Pt at 400 eV": -4.2, "Se and Pt_pv at 400 eV": -1.1, "Se_sv_GW and Pt_sv_GW at 900 eV": 1.8}}, {"distance_Å": 1.8, "all_electrons_eV": -1.076, "VASP_eV": {"Se and Pt at 400 eV": -1.094, "Se and Pt_pv at 400 eV": -1.079, "Se_sv_GW and Pt_sv_GW at 900 eV": -1.062}}, {"distance_Å": 2.0, "all_electrons_eV": -3.822, "VASP_eV": {"Se and Pt at 400 eV": -3.802, "Se and Pt_pv at 400 eV": -3.827, "Se_sv_GW and Pt_sv_GW at 900 eV": -3.814}}, {"distance_Å": 2.2, "all_electrons_eV": -4.312, "VASP_eV": {"Se and Pt at 400 eV": -4.287, "Se and Pt_pv at 400 eV": -4.31, "Se_sv_GW and Pt_sv_GW at 900 eV": -4.302}}, {"distance_Å": 2.4, "all_electrons_eV": -3.927, "VASP_eV": {"Se and Pt at 400 eV": -3.902, "Se and Pt_pv at 400 eV": -3.914, "Se_sv_GW and Pt_sv_GW at 900 eV": -3.914}}]}, "run_times": ["a free atom's levels in PySCF, in r²SCAN and then Hartree–Fock, to choose its frozen core, 2 runs (1 atoms): 7 to 10 s each on 16 vCPUs (AMD EPYC).", "all-electron runs of a free atom in PySCF: a search of its configurations in r²SCAN, and then LDA, PBE0, ωB97M-V, Hartree–Fock, MP2 and CCSD(T), 2 runs (1 atoms): 16 to 421 s each on 16 vCPUs (AMD EPYC).", "all-electron runs of the pair at each distance in PySCF: a search of its configurations in r²SCAN, and then LDA, PBE0, ωB97M-V, Hartree–Fock, MP2 and CCSD(T) (2 atoms): 5,342 s on 32 vCPUs (Intel Xeon).", "a search of the pair's configurations, in all-electron Hartree–Fock in PySCF (2 atoms): 2,366 s on 32 vCPUs (AMD EPYC).", "all-electron runs of a free atom in PySCF, from each high-spin filling of its s and d orbitals: r²SCAN, LDA, PBE0, ωB97M-V, Hartree–Fock, MP2 and CCSD(T) (1 atoms): 360 s on 16 vCPUs (AMD EPYC).", "all-electron r²SCAN single points without spin in PySCF, of the pair and its atoms (2 atoms): 342 s on 16 vCPUs (Intel Xeon)."]}